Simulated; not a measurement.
{"formula": "Ag3Bi3ZrSe8", "space_group": "R-3m", "property": "orbital make-up of the electronic states", "method": {"name": "r²SCAN+rVV10, with Löwdin's projections of the states", "program": "our DFT code", "known_error": "In our tests on 61 crystals, our DFT code and VASP agreed within 0.05 eV on a centre and 1 point on a share nine times in ten, but another choice of orbitals often changes a share by 10 to 60% of itself, and typically moves a centre by 0.1 eV, or by 0.3 for an early metal's d and 0.7 for a metal's p."}, "notes": ["Our DFT code projects the states on free atoms' orbitals, made orthogonal by Löwdin's method, and our own script averages over energy, so counts and shares are approximate.", "A shell's centre is the mean energy of the middle 80% of its filled states, over all its element's atoms, and its marks are the means around their 10% and 90% points. Its count includes its share of the bonds, so a formally empty shell has one too.", "Energies are from the valence-band top, and states are counted down to −12 eV, or −17 for Bi 6s, Bi 6p, Zr 4d and Se 4p. A shell may have gaps between its marks, so its centre is a mean and needn't be a level. Weight in a distant band can pull a mark far out, and the centre too.", "The shares of the highest filled and the lowest empty state are means over any states that are degenerate with them. Those within 0.3 eV can differ, since a flatter band nearby can outweigh that state.", "The rest of the states lies in shells that aren't named, such as most elements' outer s, or in no orbital, as between the atoms. Most metals' empty p shells aren't projected on, so their neighbours' counts and shares take in part of that weight.", "These states are calculated without spin–orbit coupling, which would split Bi 6p and Se 4p.", "The remaining notes are on the crystal's structure and ground state.", "r²SCAN+rVV10 puts Cu's and Ag's filled d levels too high, so such a compound's gap is typically 0.6 to 1.1 eV too narrow, and can close.", "With spin–orbit coupling a gap in r²SCAN+rVV10 is usually too narrow, so it needn't be nearer the real one than the gap without."], "values": {"filled_shells": {"Ag 4d": {"electrons_per_atom": 9.8, "centre_eV": -3.83, "lower_mark_eV": -4.8, "upper_mark_eV": -2.3}, "Bi 6s": {"electrons_per_atom": 2.0, "centre_eV": -10.81, "lower_mark_eV": -14.2, "upper_mark_eV": -4.2}, "Bi 6p": {"electrons_per_atom": 2.3, "centre_eV": null, "lower_mark_eV": null, "upper_mark_eV": -1.6}, "Zr 4d": {"electrons_per_atom": 2.5, "centre_eV": null, "lower_mark_eV": null, "upper_mark_eV": -1.3}, "Se 4p": {"electrons_per_atom": 4.7, "centre_eV": -3.02, "lower_mark_eV": -5.2, "upper_mark_eV": -1.0}}, "shares_within_0.3_eV_of_the_valence_band_top_percent": {"Se 4p": 69, "Ag 4d": 15, "Bi 6s": 8, "Zr 4d": 3, "Bi 6p": 2, "the rest": 2}, "shares_within_0.3_eV_of_the_conduction_band_bottom_percent": {"Bi 6p": 45, "Zr 4d": 13, "Se 4p": 8, "the rest": 32}, "shares_of_the_highest_filled_state_percent": {"Se 4p": 73, "Ag 4d": 15, "Bi 6s": 9, "the rest": 2}, "shares_of_the_lowest_empty_state_percent": {"Bi 6p": 53, "Se 4p": 4, "Zr 4d": 4, "the rest": 39}}, "structure": {"cell": {"a": 8.234, "c": 19.555}, "sites": [["Ag", "9d", 0.5, 0, 0.5], ["Bi", "9e", 0.5, 0, 0], ["Zr", "3a", 0, 0, 0], ["Se", "6c", 0, 0, 0.2441], ["Se", "18h", 0.156, 0.844, 0.0812]], "relaxed_in": "r²SCAN+rVV10", "starting_structure": "a calculated one from the Alexandria database"}, "ground_state": {"method": "r²SCAN+rVV10", "program": "our DFT code", "energy_above_hull_meV_per_atom": 25, "magnetic_order": "none"}, "notes_on_the_results": {"notes": ["Part of Bi 6p lies far down, among the s bands, which pull its lower mark down to −11.5 eV, and can pull its centre too, which comes out at −4.51 eV, so neither is given as a value.", "Part of Zr 4d lies far down, among the s bands, which pull its lower mark down to −9.7 eV, and can pull its centre too, which comes out at −3.43 eV, so neither is given as a value."]}, "run_times": {"this_property": ["Our DFT code, r²SCAN+rVV10 single point with density of states (15 atoms, 5×5×5 k-mesh, 9×9×9 k-mesh for the density of states): 38 s on 16 vCPUs (AMD EPYC)."]}}